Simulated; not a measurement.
{"formula": "CrFeGaC", "space_group": "P-3m1", "property": "plasma frequency and Fermi velocity", "method": {"name": "r²SCAN", "program": "The DFT code and BoltzTraP2 26.3.1", "known_error": "In our tests on 28 metals, its plasma frequencies missed the measured ones by 13% in the median and were mostly too high, most of all in the magnets Fe and FeSn, at 1.7 and 2.6 times the measured."}, "notes": ["BoltzTraP2 interpolated the bands from 946 irreducible k-points. The sums over the Fermi surface are at 300 K, without spin–orbit coupling. The plasma frequency is Drude's, unscreened. All electrons are taken to have one mean free path λ, which isn't calculated. Correlations that make electrons heavier are left out.", "These are the figures of the magnetic order that is given, and can change much with that order.", "The remaining notes are on the crystal's structure and ground state.", "r²SCAN puts the magnetic metals Cr, Fe and Co too low in energy beside many of their compounds, so one that has been made can seem unstable, most of all where that element is among its competing phases.", "r²SCAN can give a metal moments that are too large, or that the real one lacks, and can choose the wrong order."], "caution": "The crystal's structure or ground state is in some doubt; see the notes after the results.", "values": {"plasma_frequency_eV": 2.65, "rms_fermi_velocity_1e5_m_per_s": 4.79, "resistivity_times_mean_free_path_1e-16_ohm_m2": 36.1, "lowest_plasma_frequency_eV": 0.27, "highest_plasma_frequency_eV": 3.23, "resistivity_times_mean_free_path_along_best_axis_1e-16_ohm_m2": 24.2, "resistivity_times_mean_free_path_along_worst_axis_1e-16_ohm_m2": null}, "structure": {"cell": {"a": 2.916, "c": 12.338}, "sites": [["Cr", "2d", "1/3", "2/3", 0.0857], ["Fe", "2d", "1/3", "2/3", 0.4206], ["Ga", "2d", "1/3", "2/3", 0.7412], ["C", "1a", 0, 0, 0], ["C", "1b", 0, 0, 0.5]], "relaxed_in": "r²SCAN", "starting_structure": "a calculated one from the Open Quantum Materials Database"}, "ground_state": {"method": "r²SCAN", "program": "dft", "energy_above_hull_meV_per_atom": 117, "magnetic_order": "antiferromagnetic"}, "notes_on_the_results": {"notes": ["The plasma frequency is 3.23 eV in the ab plane and 0.27 along c, with a root mean square of 2.65. On their own k-mesh, these sums have 0.13 states per eV and atom at the Fermi level.", "The resistivity times λ is 24.2 × 10⁻¹⁶ Ω m² in the ab plane and 3400 along c, with a harmonic mean of 36.1. A product of over 999 isn't given as a value, since it is only rough, and the k-mesh's noise can make it far too low.", "The remaining notes are on the crystal's structure and ground state.", "Against the structure on which the magnetic orders were first compared, the lowest one's relaxation strains the crystal by up to 1.2% and shifts atoms by up to 0.05 Å."]}, "run_times": {"this_property": ["r²SCAN single point with band energies, 8 runs (16 atoms, 578 k-points, spin-polarised): from 18 s (bands at 60 k-points) to 61 s (bands at 320 k-points) on 16 vCPUs (AMD EPYC), summing to 5.7 min.", "BoltzTraP2, band interpolation and Boltzmann transport, 4 runs (16 atoms, 18 bands): from 5 s (60 irreducible k-points) to 12 s (946 irreducible k-points) on 4 vCPUs (AMD EPYC), summing to 31 s.", "Together these used 93 vCPU-minutes."]}}